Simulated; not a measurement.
{"formula": "Ca2GeO4", "space_group": "I4/mmm", "property": "Seebeck coefficient against doping and temperature", "of": {"carriers": "holes"}, "method": {"name": "Boltzmann equation at a constant relaxation time, on r²SCAN's bands with spin–orbit coupling", "program": "The DFT code and BoltzTraP2 26.3.1"}, "notes": ["BoltzTraP2 interpolated the bands from 147 k-points that symmetry leaves distinct, and misses further points near the edges by about 2 meV.", "Each mass is that of one parabolic band with as many holes and the same conductivity or Seebeck coefficient.", "The values without an axis are for grains of all orientations side by side.", "While one sign of carrier conducts, the coefficient depends on how the relaxation time changes with energy, and not on its length. The second set of values has scattering in proportion to the density of states, which in doped crystals missed measurements by more, nearly always falling short, and sometimes had the wrong sign.", "Doping only moves the Fermi level in the static crystal's bands, which is crude at 10²¹ per cm³. Phonon drag and polarons are left out, and whether the crystal can be so doped or so heated isn't calculated.", "The remaining notes are on the crystal's structure and ground state.", "A real form can lie above another if it is made at high pressure or temperature. DFT can also misrank two forms, as r²SCAN puts rutile above anatase, and hcp Co above bcc.", "The gap in r²SCAN is typically 20 to 30% too narrow, by our tests."], "caution": "Some of these results are doubtful; see the notes after them.", "values": {"net_doping_per_cm3": [1e+18, 1e+19, 1e+20, 1e+21], "seebeck_coefficient_microvolt_per_K": {"300 K": [629, 431, 238, 84], "600 K": [721, 523, 327, 146], "900 K": [780, 581, 384, 196]}, "seebeck_coefficient_with_scattering_by_density_of_states_microvolt_per_K": {"300 K": [576, 378, 189, 47], "600 K": [663, 464, 268, 88], "900 K": [715, 517, 320, 130]}, "seebeck_coefficient_by_axis_microvolt_per_K": {"a": {"300 K": [632, 434, 241, 83], "600 K": [726, 528, 332, 155], "900 K": [794, 596, 399, 215]}, "c": {"300 K": [627, 429, 237, 85], "600 K": [717, 519, 323, 140], "900 K": [768, 570, 372, 182]}}, "conductivity_over_relaxation_time_1e18_per_ohm_m_s": {"300 K": [0.02, 0.2, 2.0, 17], "600 K": [0.017, 0.17, 1.6, 14], "900 K": [0.013, 0.13, 1.3, 11]}, "conductivity_over_relaxation_time_by_axis_1e18_per_ohm_m_s": {"a": {"300 K": [0.012, 0.12, 1.2, 11], "600 K": [0.01, 0.1, 1.0, 9.2], "900 K": [0.0084, 0.084, 0.83, 7.6]}, "c": {"300 K": [0.036, 0.35, 3.5, 30], "600 K": [0.029, 0.29, 2.9, 25], "900 K": [0.022, 0.22, 2.2, 19]}}, "fermi_level_below_the_valence_band_top_eV": {"300 K": [-0.13, -0.07, 0.0, 0.11], "600 K": [-0.31, -0.19, -0.07, 0.08], "900 K": [-0.53, -0.35, -0.17, 0.03]}, "conductivity_mass_in_electron_masses": {"300 K": [1.4, 1.4, 1.4, 1.6], "600 K": [1.7, 1.7, 1.7, 1.9], "900 K": [2.2, 2.2, 2.2, 2.5]}, "seebeck_mass_in_electron_masses": {"300 K": [2.9, 2.9, 2.9, 3.0], "600 K": [2.9, 2.9, 2.9, 2.9], "900 K": [3.1, 3.1, 3.1, 3.1]}, "highest_power_factor_over_relaxation_time_1e10_W_per_m_K2_s": {"300 K": 14, "600 K": 31, "900 K": 44}, "doping_at_that_power_factor_per_cm3": {"300 K": 4e+20, "600 K": 8e+20, "900 K": 1e+21}, "seebeck_coefficient_at_that_power_factor_microvolt_per_K": {"300 K": 137, "600 K": 162, "900 K": 196}, "gap_of_these_bands_eV": 4.03}, "structure": {"cell": {"a": 3.73, "c": 11.706}, "sites": [["Ca", "4e", 0, 0, 0.3543], ["Ge", "2a", 0, 0, 0], ["O", "4c", 0, 0.5, 0], ["O", "4e", 0, 0, 0.1614]], "relaxed_in": "r²SCAN", "starting_structure": "a calculated one from the Materials Project"}, "ground_state": {"method": "r²SCAN", "program": "dft", "energy_above_hull_meV_per_atom": 99, "magnetic_order": "none"}, "notes_on_the_results": {"notes": ["The bands have a gap of 4.03 eV, against a gap of 4.03 eV without spin–orbit coupling.", "Within 0.3 eV of their top, the valence bands have maxima at the zone-boundary point k = (0.5, 0.5, 0) (2 valleys). Here k is in the reciprocal axes of the conventional cell. Valleys with a barrier of under 15 meV between them count as one.", "The highest power factor is sought among the dopings of 10¹⁷ to 10²¹ per cm³ that give the coefficient the carriers' own sign, and leave the Fermi level within 0.5 eV of the gap. At 900 K it is still rising at one of those limits.", "The remaining notes are on the crystal's structure and ground state.", "The crystal lies 99 meV per atom above another structure of this formula, a measured one (COD 2104154) in space group Pnma."], "on_the_method": {"known_error": "In our only tests with gaps over 1 eV in r²SCAN, on three oxides and TiCoSb, whose gaps reach 2.2 eV, it fell short of all 14 measured coefficients, typically by a third."}}, "run_times": {"this_property": ["r²SCAN+SOC single point with band energies, 2 runs (7 atoms, 100 k-points): 7 s (bands at 60 k-points) and 7 s (bands at 100 k-points) on 16 vCPUs (AMD EPYC).", "r²SCAN+SOC single point with band energies (7 atoms, 100 k-points, bands at 27 k-points): 12 s on 4 vCPUs (AMD EPYC).", "BoltzTraP2, band interpolation and Boltzmann transport (7 atoms, 7 bands, 147 irreducible k-points): 7 s on 4 vCPUs (Intel Xeon).", "BoltzTraP2, band interpolation and search for valleys (7 atoms, 7 bands, 147 irreducible k-points): 4 s on 4 vCPUs (Intel Xeon).", "Together these used 5.3 vCPU-minutes."]}}